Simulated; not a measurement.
{"material": "amorphous Mg₀.₇B₀.₃O₁.₁₅ on monolayer WS₂", "family": "amorphous insulators on monolayer channels", "design": {"channel": "WS2", "host": "Mg", "guest": "B", "share": 0.3, "nitrogen": 0}, "what": "one periodic stack of amorphous Mg₀.₇B₀.₃O₁.₁₅ and monolayer WS₂, with two interfaces", "formula": "Mg47W12B20H8O81S24", "method": "A stack is periodic, with one perfect trigonal prismatic sheet of 12 formula units between the two faces of a film of the insulator. The film was melted and quenched alone by the learned potential PET-MAD, with every mass set to 25 u, and four hydrogens on each face, which extra anions balance (two H₂O in an oxide). Restraints kept it within 21 Å, the anions apart, and each hydrogen on an anion near its face. That potential, with D3's dispersion, laid the sheet on the film and set the stack's height. Then r²SCAN+rVV10 relaxed its atoms for up to about eight steps at Γ, and r²SCAN at one other k-point lined up the sheet and the film's middle by the potentials at their atoms. The insulator's edges are medians over 6 cells of the glass alone, which PET-MAD quenched and r²SCAN relaxed. They are from PBE0 with 1/ε∞ of exact exchange, in one snapshot of PET-MAD's zero-point and 300 K vibrations. The sheet is cut from the 2H crystal, as r²SCAN+rVV10 relaxes that. Its edges are the free sheet's in HSE06, each moved as spin–orbit coupling moves r²SCAN's. The code is our DFT code, but for the crystal, the spin–orbit shifts and the glass's ε∞, which are VASP's.", "check_against_measurements": {"summary": "This method failed its check, against 20 barriers for holes by photoemission on MoS₂ and WS₂ of one or more layers. A change of insulator was 1.31 eV off (root mean square), where 0.5 was allowed and predicting no change gives 1.28. The values were 1.0 eV off, and the worst, one each of TiO₂ and ZnO, 2.5 eV. Three changes of channel on silica were 0.95 eV off, against 0.57. Six conduction edges by internal photoemission were from 0.4 eV too low to 1.4 eV too high. These figures are from before hydrogen was tethered to the anions in the melt. The channel's gap, which the barrier for electrons subtracts, is unchecked, as are the density, the permittivity and the bonds.", "properties": {}}, "caveats": ["The barriers rest on the dipoles of the film's faces, which the potential and the assumed amount of hydrogen set, and the standard errors leave that out. The potential feels no long-range field, and nothing keeps a film unpolarised. So a stack's barriers are for the film's middle, between faces whose own can differ by 2 eV. An insulator that is grown on a sheet may meet it quite differently, and its screening of the sheet's gap isn't included.", "A stack has a gap if r²SCAN gives it over 0.3 eV at its one k-point. The others are averaged in, and the mean is unsound if they are the majority.", "By our own rule, a cell is partly crystallised if its cations' strongest Bragg peak is over half a perfect crystal's. Glassy ones have 0.15 to 0.4 of it, and some lie between.", "The hybrid's gaps of these glasses can miss those of real films by about 2 eV either way. Silica's is 9.9 eV against a measured 8.9 (Afanas'ev and Stesmans, 2000).", "The quick quench leaves defects in some films, such as molecules of water, or silicon with under four anions."], "this_stack": {"electron_barrier_ev": 2.469, "hole_barrier_ev": 2.486, "r2scan_gap_at_one_k_point_ev": 2.463}, "mean_of_all_stacks": {"electron_barrier_ev": 3.022, "hole_barrier_ev": 1.932, "percent_with_a_gap": 100.0}, "partly_crystallised": false, "strongest_bragg_peak_of_the_cations": 0.277, "closest_pair_across_without_hydrogen": {"atoms": "S–O", "angstrom": 2.94}, "hydrogens_on_no_anion": 0, "quench_ps": 15.3, "structure_from_learned_potential": {"lattice_angstrom": [[10.97, 0.0, 0.0], [-5.485, 9.5, 0.0], [0.0, 0.0, 25.603]], "sites_fractional": [["W", 0.1596, 0.6634, 0.0592], ["S", 0.827, 0.3301, 0.9987], ["S", 0.8258, 0.3303, 0.1208], ["W", 0.3257, 0.9965, 0.0599], ["S", 0.9934, 0.6635, 0.9979], ["S", 0.9929, 0.6638, 0.1203], ["W", 0.1592, 0.1628, 0.06], ["S", 0.8269, 0.8307, 0.9975], ["S", 0.8243, 0.8284, 0.1187], ["W", 0.325, 0.4956, 0.0587], ["S", 0.9924, 0.1636, 0.9991], ["S", 0.9914, 0.1622, 0.1206], ["W", 0.493, 0.8302, 0.0589], ["S", 0.1586, 0.4963, 0.998], ["S", 0.1603, 0.4975, 0.1204], ["W", 0.4926, 0.3294, 0.0596], ["S", 0.1602, 0.9975, 0.9986], ["S", 0.1583, 0.9961, 0.1209], ["W", 0.6595, 0.6628, 0.058], ["S", 0.3256, 0.3284, 0.9984], ["S", 0.3262, 0.3307, 0.1207], ["W", 0.8253, 0.9961, 0.059], ["S", 0.4924, 0.6633, 0.9975], ["S", 0.4926, 0.6618, 0.1185], ["W", 0.6599, 0.1637, 0.0594], ["S", 0.3265, 0.8309, 0.9983], ["S", 0.3272, 0.8297, 0.1203], ["W", 0.8273, 0.497, 0.0593], ["S", 0.4924, 0.1629, 0.9989], ["S", 0.4935, 0.1639, 0.1208], ["W", 0.9931, 0.8298, 0.059], ["S", 0.6595, 0.495, 0.9981], ["S", 0.6604, 0.498, 0.1195], ["W", 0.9931, 0.3307, 0.0598], ["S", 0.6596, 0.9972, 0.9981], ["S", 0.6595, 0.997, 0.1197], ["Mg", 0.705, 0.4118, 0.4908], ["Mg", 0.5438, 0.6638, 0.5657], ["O", 0.5249, 0.2453, 0.4587], ["B", 0.808, 0.4172, 0.271], ["O", 0.21, 0.451, 0.262], ["Mg", 0.213, 0.1328, 0.7045], ["O", 0.8002, 0.2987, 0.6095], ["O", 0.7213, 0.7714, 0.5285], ["O", 0.2109, 0.7127, 0.4841], ["O", 0.0945, 0.5758, 0.5967], ["B", 0.9346, 0.9983, 0.7463], ["B", 0.6617, 0.2621, 0.6175], ["O", 0.2705, 0.6474, 0.3203], ["Mg", 0.3073, 0.4894, 0.7719], ["B", 0.6768, 0.0181, 0.4792], ["O", 0.7295, 0.5764, 0.4537], ["Mg", 0.9024, 0.6717, 0.7282], ["Mg", 0.4068, 0.7588, 0.459], ["Mg", 0.142, 0.6171, 0.6721], ["O", 0.4619, 0.2174, 0.3711], ["O", 0.013, 0.7724, 0.5558], ["B", 0.7619, 0.2155, 0.8567], ["O", 0.293, 0.1814, 0.6352], ["Mg", 0.8432, 0.6943, 0.5145], ["Mg", 0.5346, 0.0841, 0.4035], ["Mg", 0.9414, 0.2744, 0.4965], ["Mg", 0.0144, 0.2793, 0.2899], ["O", 0.3169, 0.8233, 0.791], ["Mg", 0.4072, 0.8549, 0.332], ["O", 0.3464, 0.7615, 0.6797], ["B", 0.4271, 0.2952, 0.7874], ["O", 0.0226, 0.0539, 0.4039], ["O", 0.1224, 0.3798, 0.8102], ["Mg", 0.9636, 0.4048, 0.7715], ["O", 0.6264, 0.3402, 0.6511], ["O", 0.7668, 0.5869, 0.8761], ["B", 0.7908, 0.7084, 0.8469], ["Mg", 0.1891, 0.7565, 0.5547], ["O", 0.1149, 0.3162, 0.5327], ["O", 0.8031, 0.8238, 0.8666], ["Mg", 0.9001, 0.024, 0.8599], ["O", 0.5096, 0.7758, 0.6178], ["Mg", 0.7, 0.5499, 0.6327], ["Mg", 0.8978, 0.7526, 0.276], ["O", 0.561, 0.3212, 0.7783], ["O", 0.3788, 0.889, 0.4047], ["O", 0.5606, 0.0416, 0.7443], ["B", 0.1725, 0.3509, 0.6762], ["Mg", 0.1771, 0.2221, 0.815], ["B", 0.298, 0.5542, 0.2954], ["Mg", 0.4433, 0.6121, 0.6693], ["O", 0.4278, 0.5998, 0.5054], ["O", 0.5933, 0.8175, 0.2165], ["B", 0.4649, 0.2807, 0.4167], ["Mg", 0.839, 0.9624, 0.5505], ["O", 0.2327, 0.9764, 0.5504], ["O", 0.7842, 0.9303, 0.7402], ["O", 0.2126, 0.034, 0.4345], ["O", 0.9711, 0.2903, 0.4195], ["O", 0.2849, 0.1979, 0.2933], ["O", 0.8963, 0.4258, 0.4977], ["Mg", 0.4549, 0.333, 0.6021], ["O", 0.7955, 0.5341, 0.2509], ["Mg", 0.0723, 0.6006, 0.322], ["O", 0.8518, 0.2443, 0.721], ["Mg", 0.8698, 0.0971, 0.3918], ["B", 0.6761, 0.0299, 0.3185], ["O", 0.826, 0.3447, 0.8333], ["O", 0.0279, 0.9984, 0.5615], ["Mg", 0.382, 0.0254, 0.766], ["O", 0.3876, 0.3848, 0.808], ["B", 0.1059, 0.3558, 0.4026], ["O", 0.0783, 0.7479, 0.2807], ["O", 0.5526, 0.1429, 0.5957], ["O", 0.7635, 0.6991, 0.6843], ["O", 0.5191, 0.6928, 0.4064], ["O", 0.7876, 0.7132, 0.3385], ["O", 0.5125, 0.5256, 0.6204], ["O", 0.2045, 0.468, 0.4317], ["Mg", 0.367, 0.5094, 0.3852], ["O", 0.3475, 0.2838, 0.5364], ["Mg", 0.3509, 0.3856, 0.2597], ["O", 0.48, 0.6607, 0.744], ["O", 0.8412, 0.4806, 0.7437], ["Mg", 0.4605, 0.8314, 0.7435], ["Mg", 0.2979, 0.4023, 0.4932], ["O", 0.9848, 0.8386, 0.4474], ["Mg", 0.9034, 0.4839, 0.571], ["O", 0.6905, 0.0524, 0.4276], ["Mg", 0.1861, 0.8251, 0.4289], ["O", 0.0922, 0.1519, 0.8837], ["B", 0.1516, 0.1074, 0.2716], ["B", 0.1761, 0.8869, 0.2811], ["Mg", 0.3415, 0.0329, 0.6211], ["O", 0.7777, 0.0052, 0.6172], ["O", 0.1073, 0.9646, 0.2719], ["O", 0.8531, 0.877, 0.2333], ["O", 0.064, 0.1499, 0.2551], ["O", 0.5856, 0.0804, 0.3281], ["B", 0.0871, 0.915, 0.5555], ["O", 0.265, 0.9706, 0.6971], ["Mg", 0.7484, 0.0831, 0.7655], ["O", 0.9201, 0.4158, 0.2887], ["O", 0.3676, 0.8721, 0.5978], ["Mg", 0.8269, 0.8942, 0.6634], ["O", 0.7855, 0.1096, 0.8409], ["Mg", 0.0618, 0.5418, 0.4515], ["Mg", 0.7429, 0.4638, 0.811], ["O", 0.3131, 0.1593, 0.776], ["O", 0.6597, 0.3148, 0.2661], ["Mg", 0.2279, 0.1841, 0.3738], ["O", 0.237, 0.4923, 0.6621], ["O", 0.3855, 0.348, 0.4215], ["O", 0.1444, 0.5998, 0.7538], ["Mg", 0.687, 0.2924, 0.7228], ["B", 0.1461, 0.8461, 0.7057], ["O", 0.9948, 0.064, 0.7905], ["Mg", 0.6173, 0.7222, 0.3393], ["O", 0.7434, 0.5131, 0.5612], ["O", 0.077, 0.2639, 0.6388], ["O", 0.5531, 0.9268, 0.5032], ["Mg", 0.6066, 0.6583, 0.465], ["Mg", 0.6763, 0.7193, 0.7501], ["B", 0.6477, 0.4328, 0.2472], ["Mg", 0.8684, 0.6754, 0.3984], ["O", 0.7889, 0.6734, 0.7944], ["Mg", 0.1516, 0.4411, 0.5895], ["O", 0.0058, 0.9945, 0.7031], ["Mg", 0.8722, 0.1934, 0.6503], ["B", 0.1887, 0.7333, 0.7713], ["O", 0.6035, 0.8834, 0.3125], ["O", 0.8203, 0.1097, 0.3194], ["O", 0.1493, 0.32, 0.3578], ["O", 0.2102, 0.3151, 0.7208], ["Mg", 0.4636, 0.1524, 0.3], ["O", 0.7957, 0.0847, 0.5107], ["B", 0.4043, 0.8023, 0.6319], ["O", 0.3153, 0.9478, 0.2911], ["O", 0.4225, 0.552, 0.3095], ["O", 0.0617, 0.7482, 0.6713], ["O", 0.0312, 0.6395, 0.3923], ["Mg", 0.1679, 0.1927, 0.5798], ["Mg", 0.596, 0.9855, 0.5781], ["O", 0.6609, 0.1812, 0.8952], ["Mg", 0.3351, 0.1278, 0.4981], ["B", 0.0642, 0.9733, 0.4304], ["O", 0.106, 0.7994, 0.7594], ["O", 0.5356, 0.436, 0.2349], ["H", 0.586, 0.8389, 0.2538], ["H", 0.9167, 0.9788, 0.2388], ["H", 0.5277, 0.7197, 0.21], ["H", 0.7586, 0.8586, 0.2231], ["H", 0.7595, 0.5914, 0.9135], ["H", 0.655, 0.2613, 0.907], ["H", 0.11, 0.3952, 0.8463], ["H", 0.1297, 0.1827, 0.9179]]}, "structure_after_r2scan": {"lattice_angstrom": [[10.97, 0.0, 0.0], [-5.485, 9.5, 0.0], [0.0, 0.0, 25.603]], "sites_fractional": [["W", 0.1087, 0.56, 0.0593], ["S", 0.7765, 0.2267, 0.9978], ["S", 0.7751, 0.2265, 0.1204], ["W", 0.2749, 0.8932, 0.0594], ["S", 0.9425, 0.5603, 0.9978], ["S", 0.9418, 0.5594, 0.1205], ["W", 0.1076, 0.0591, 0.0595], ["S", 0.7748, 0.7259, 0.9981], ["S", 0.7736, 0.7249, 0.12], ["W", 0.2746, 0.3932, 0.0592], ["S", 0.9411, 0.0593, 0.9978], ["S", 0.941, 0.0599, 0.1203], ["W", 0.4419, 0.7267, 0.0591], ["S", 0.1084, 0.3935, 0.9978], ["S", 0.1083, 0.3931, 0.1207], ["W", 0.4419, 0.2259, 0.0592], ["S", 0.1081, 0.893, 0.998], ["S", 0.108, 0.8928, 0.1209], ["W", 0.6074, 0.5587, 0.059], ["S", 0.2749, 0.2261, 0.9985], ["S", 0.2752, 0.2265, 0.1207], ["W", 0.7744, 0.893, 0.0591], ["S", 0.4411, 0.5596, 0.9977], ["S", 0.441, 0.5594, 0.1202], ["W", 0.6086, 0.0603, 0.0586], ["S", 0.2751, 0.7268, 0.998], ["S", 0.2755, 0.7266, 0.1207], ["W", 0.7758, 0.3932, 0.0588], ["S", 0.441, 0.0593, 0.9976], ["S", 0.4423, 0.0599, 0.1205], ["W", 0.9417, 0.7262, 0.0593], ["S", 0.6084, 0.3924, 0.9976], ["S", 0.6092, 0.3927, 0.12], ["W", 0.9421, 0.2267, 0.0591], ["S", 0.6083, 0.8932, 0.9974], ["S", 0.6084, 0.8949, 0.1198], ["Mg", 0.7091, 0.4303, 0.4918], ["Mg", 0.5543, 0.6877, 0.5643], ["O", 0.5286, 0.2643, 0.4611], ["B", 0.8064, 0.4343, 0.2711], ["O", 0.2104, 0.4655, 0.2629], ["Mg", 0.2383, 0.1685, 0.7076], ["O", 0.8128, 0.3238, 0.6102], ["O", 0.7314, 0.7971, 0.5259], ["O", 0.2173, 0.7339, 0.4834], ["O", 0.1052, 0.6016, 0.5975], ["B", 0.9556, 0.0338, 0.7464], ["B", 0.6748, 0.2899, 0.6183], ["O", 0.2739, 0.6642, 0.3199], ["Mg", 0.3289, 0.5336, 0.7729], ["B", 0.6804, 0.0366, 0.4783], ["O", 0.7345, 0.5942, 0.4534], ["Mg", 0.9286, 0.7128, 0.7276], ["Mg", 0.4131, 0.7794, 0.4578], ["Mg", 0.1613, 0.6517, 0.6725], ["O", 0.4839, 0.2373, 0.3718], ["O", 0.0162, 0.7894, 0.5572], ["B", 0.7704, 0.2489, 0.8553], ["O", 0.309, 0.212, 0.637], ["Mg", 0.8497, 0.7143, 0.5138], ["Mg", 0.5434, 0.0981, 0.4013], ["Mg", 0.9431, 0.2955, 0.4986], ["Mg", 0.0167, 0.2921, 0.288], ["O", 0.3464, 0.8629, 0.7905], ["Mg", 0.4145, 0.8707, 0.3287], ["O", 0.3676, 0.7953, 0.6781], ["B", 0.4502, 0.336, 0.7889], ["O", 0.0242, 0.0697, 0.4065], ["O", 0.1455, 0.4218, 0.8128], ["Mg", 0.9875, 0.4437, 0.7732], ["O", 0.6426, 0.3685, 0.6527], ["O", 0.7907, 0.6275, 0.8745], ["B", 0.8155, 0.7509, 0.8458], ["Mg", 0.197, 0.7802, 0.5542], ["O", 0.1159, 0.3336, 0.5349], ["O", 0.8344, 0.8666, 0.8677], ["Mg", 0.924, 0.0664, 0.8608], ["O", 0.5187, 0.8037, 0.6124], ["Mg", 0.7116, 0.5766, 0.6341], ["Mg", 0.9062, 0.771, 0.2754], ["O", 0.5838, 0.3606, 0.7794], ["O", 0.3847, 0.9052, 0.4018], ["O", 0.5902, 0.085, 0.7447], ["B", 0.187, 0.3802, 0.6788], ["Mg", 0.1977, 0.2638, 0.8131], ["B", 0.2998, 0.5688, 0.2961], ["Mg", 0.4568, 0.6468, 0.6678], ["O", 0.4364, 0.6181, 0.504], ["O", 0.5909, 0.7448, 0.2173], ["B", 0.4739, 0.2968, 0.4166], ["Mg", 0.8451, 0.9857, 0.5513], ["O", 0.23, 0.0029, 0.5535], ["O", 0.8081, 0.9684, 0.7372], ["O", 0.2174, 0.0511, 0.4345], ["O", 0.9733, 0.3104, 0.4212], ["O", 0.2914, 0.2118, 0.2968], ["O", 0.9038, 0.4504, 0.4987], ["Mg", 0.4666, 0.3616, 0.6014], ["O", 0.7964, 0.5526, 0.2507], ["Mg", 0.0752, 0.6152, 0.321], ["O", 0.8772, 0.2835, 0.7226], ["Mg", 0.8772, 0.1186, 0.3904], ["B", 0.6813, 0.0392, 0.3138], ["O", 0.8413, 0.3797, 0.8333], ["O", 0.0206, 0.0057, 0.579], ["Mg", 0.4134, 0.0686, 0.7696], ["O", 0.4106, 0.427, 0.8077], ["B", 0.1068, 0.3718, 0.4028], ["O", 0.084, 0.7624, 0.2786], ["O", 0.5646, 0.1731, 0.5952], ["O", 0.7913, 0.7354, 0.6814], ["O", 0.527, 0.7142, 0.4054], ["O", 0.7946, 0.7321, 0.3375], ["O", 0.5255, 0.5544, 0.6209], ["O", 0.2102, 0.4833, 0.431], ["Mg", 0.377, 0.5275, 0.3869], ["O", 0.3494, 0.3035, 0.5371], ["Mg", 0.3476, 0.3959, 0.2618], ["O", 0.5031, 0.6995, 0.7417], ["O", 0.8671, 0.5214, 0.744], ["Mg", 0.4878, 0.8738, 0.7408], ["Mg", 0.2993, 0.4216, 0.4948], ["O", 0.9899, 0.8537, 0.448], ["Mg", 0.9126, 0.5106, 0.572], ["O", 0.698, 0.0671, 0.4263], ["Mg", 0.1939, 0.8436, 0.4269], ["O", 0.1165, 0.196, 0.8831], ["B", 0.1593, 0.123, 0.2733], ["B", 0.1812, 0.9016, 0.2806], ["Mg", 0.3546, 0.062, 0.6229], ["O", 0.7907, 0.0328, 0.6182], ["O", 0.1104, 0.9795, 0.2754], ["O", 0.8678, 0.8873, 0.2255], ["O", 0.0798, 0.1712, 0.2532], ["O", 0.5919, 0.0906, 0.3252], ["B", 0.086, 0.9311, 0.5631], ["O", 0.2951, 0.01, 0.7005], ["Mg", 0.7775, 0.1211, 0.7672], ["O", 0.9172, 0.4305, 0.2886], ["O", 0.3746, 0.9008, 0.596], ["Mg", 0.8747, 0.9332, 0.657], ["O", 0.8021, 0.1457, 0.8439], ["Mg", 0.067, 0.5616, 0.4512], ["Mg", 0.7661, 0.5056, 0.8102], ["O", 0.3365, 0.1978, 0.779], ["O", 0.6568, 0.334, 0.2661], ["Mg", 0.2267, 0.2013, 0.3759], ["O", 0.25, 0.5208, 0.6632], ["O", 0.3898, 0.3604, 0.4189], ["O", 0.1741, 0.6372, 0.7545], ["Mg", 0.7114, 0.3279, 0.7244], ["B", 0.1745, 0.886, 0.7078], ["O", 0.0102, 0.1085, 0.7899], ["Mg", 0.6243, 0.7414, 0.3387], ["O", 0.7475, 0.5335, 0.5617], ["O", 0.09, 0.2895, 0.642], ["O", 0.5549, 0.9488, 0.5016], ["Mg", 0.6149, 0.68, 0.4639], ["Mg", 0.7002, 0.7592, 0.745], ["B", 0.6484, 0.454, 0.2479], ["Mg", 0.8728, 0.6913, 0.3979], ["O", 0.8097, 0.7163, 0.7931], ["Mg", 0.1557, 0.4607, 0.592], ["O", 0.0338, 0.0225, 0.7068], ["Mg", 0.8833, 0.2187, 0.6526], ["B", 0.2173, 0.7708, 0.772], ["O", 0.6082, 0.8939, 0.3052], ["O", 0.8263, 0.1199, 0.3168], ["O", 0.1414, 0.3282, 0.3576], ["O", 0.2276, 0.3479, 0.7236], ["Mg", 0.4694, 0.1668, 0.3007], ["O", 0.7959, 0.1051, 0.5118], ["B", 0.4168, 0.8327, 0.6288], ["O", 0.3213, 0.9635, 0.2883], ["O", 0.4223, 0.5635, 0.3111], ["O", 0.0922, 0.7922, 0.6715], ["O", 0.0369, 0.6581, 0.3913], ["Mg", 0.1745, 0.2107, 0.5841], ["Mg", 0.6108, 0.017, 0.5764], ["O", 0.6525, 0.21, 0.8869], ["Mg", 0.3401, 0.1481, 0.4992], ["B", 0.0683, 0.9889, 0.4316], ["O", 0.131, 0.8331, 0.7606], ["O", 0.5384, 0.4631, 0.2358], ["H", 0.5762, 0.7924, 0.247], ["H", 0.9212, 0.9887, 0.2329], ["H", 0.5698, 0.651, 0.2282], ["H", 0.7678, 0.8545, 0.2182], ["H", 0.7903, 0.6381, 0.9118], ["H", 0.6395, 0.2885, 0.8948], ["H", 0.1329, 0.4306, 0.8496], ["H", 0.1646, 0.2057, 0.9153]]}, "definitions": "The barrier for holes is the channel's valence edge less the insulator's, and that for electrons is the insulator's conduction edge less the channel's. By our own rule, the glass's valence edge passes over one filled level for every 20 anions, which in oxides usually puts it 0.2 to 0.7 eV under the highest, and with nitrogen can put it further. Its conduction edge passes over up to as many empty levels that are spread over fewer than ten atoms.", "run_times": ["r²SCAN and HSE06 on the channel in our DFT code, 2 runs (3 to 12 atoms): 22 to 28 s each on 16 vCPUs (AMD EPYC, Intel Xeon).", "melt, quench and vibrations of the glass with PET-MAD, 6 runs (129 atoms): 2,353 to 2,825 s each on 4 vCPUs (AMD EPYC).", "r²SCAN relaxation of the glass in our DFT code, 6 runs (129 atoms): 136 to 597 s each on 16 vCPUs (AMD EPYC, Intel Xeon).", "levels of the glass in our DFT code, once with HSE06 and twice with dielectric-dependent PBE0, 6 runs (129 atoms): 251 to 660 s each on 16 vCPUs (Intel Xeon).", "melt and quench of the film with PET-MAD, 16 runs (156 atoms): 1,926 to 3,214 s each on 4 vCPUs (AMD EPYC).", "relaxation of the sheet on the film with PET-MAD and D3, 16 runs (192 atoms): 480 to 947 s each on 4 vCPUs (AMD EPYC, Intel Xeon).", "r²SCAN+rVV10 relaxation of the stack in our DFT code, 16 runs (192 atoms): 54 to 220 s each on 16 vCPUs (AMD EPYC, Intel Xeon)."]}